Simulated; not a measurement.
{"film": "amorphous In–Ga–Zn oxide (In:Ga:Zn = 2:1:3)", "defect": "one added H", "series": "Added H atoms in amorphous In–Ga–Zn oxide (In:Ga:Zn = 2:1:3), from site to site", "method": "Plane-wave PAW DFT in our DFT code, at the one k-point (¼, ¼, ¼) and at the film's own fixed lattice. r²SCAN found the structures, with the middle of a smooth cutoff at 330 eV in the searches and then at 540 eV. HSE06, DD-PBE0 and HISS are single points at those structures, at 510 eV. DD-PBE0 has 1/ε∞ = 0.26 of exact exchange, by the film's calculated ε∞, and HISS is a double range-separated hybrid. An even number of electrons was relaxed without spin, and then tested for a lower magnetic state in r²SCAN, but in the hybrids only at saddles with a narrow gap. \"HSE06, relaxed\" is no single point, but has each structure converged again in HSE06. At each charge DFT relaxed starting structures about the site, and for a full shell that stayed there a learned potential proposed more. The lowest form at the site was taken, which needn't be the lowest in the cell. Where hops were searched, it then settled, step by step, into any lower minimum that it reaches with its electrons kept, either over less than 0.2 eV or, if that minimum is no hop away, by a way no higher than its lowest hop. Values are for the settled form unless they say otherwise. H was searched throughout one sphere, of radius 3.5 Å about an O, so its forms lie at different places. At +1 it's a hydroxyl. At −1 it was searched as H⁻ on metal, and separately as a hydroxyl beside two electrons that metals trap within 4.2 Å of the H, and a level takes the lower of those in each method unless it says otherwise. That second search mostly began by drawing two metals together as the O between them made way. It had no learned potential, hops or settling, so how fast its form arises is unknown, and charge 0 wasn't started from it. A formation energy has the Fermi level at the conduction edge, counts O from ½O₂ and H from ½H₂ at rest, and has Kumagai and Oba's correction for a charge's images. A level (q/q′) is the Fermi level at which those charges tie. Levels are counted from the same method's conduction edge in the perfect cell, with its atoms at rest, so a negative one is in the gap and a positive one in the band. That edge is at Γ, from a 2×2×2 mesh. Electrons that spread over more than a quarter of the atoms are the band's, and give no value. Atoms' shares and charges, lengths and harmonic wavenumbers are r²SCAN's. A free energy adds the ideal gas and three modes for each atom that comes or goes, and no other change in the film's vibrations or edges. To see whether the glass itself had relaxed, each full shell's form was undone, with any missing O put back in the best of up to 25 holes. A form one hop away wasn't, and may include such a gain. It's the end of one of the lowest few hops, and others may end lower. In, Ga and Zn count as bonded to O within 2.65, 2.35 and 2.5 Å, and to H within 2.45, 2.2 and 2.25. A bond to O is broken or made if it passes that by 0.15 Å on both sides. Coordinates are in Å from the O, the vacant site, the H or the middle of two H.", "film's_making": "The film is modelled by 7 cubic, periodic and stoichiometric cells of 162 atoms, with no surface and no hydrogen of their own. A learned potential cooled each from a melt, at 10 K/ps from 1,900 to 700 K, at no pressure. 3 more of this film's cells were dropped for beginning to crystallise. r²SCAN relaxed the cells to zero pressure, though a cube keeps a shear stress of about 1 GPa, and aged them: it put a vacancy (neutral, and +2) or a proton at each O, or a hydride beside each metal atom, relaxed, undid that and relaxed again, and kept any form that was over 0.04 eV lower with no O–O or metal–metal bond. A wider search can still find lower ones. A sputtered or ALD film isn't made so, and its structure may differ.", "known_errors": "At 34 sites r²SCAN's search was repeated with twice the effort and another seed. Of their 60 forms, 49 kept their energy within 0.05 eV. Seven came out lower, by up to 0.4 eV (about 30% of r²SCAN's gap), and four higher, by up to 0.75. Forms in five compositions were relaxed again in cells eight times as large, in r²SCAN at the lower cutoff and with no new search. Some bare vacancies then gave their electrons to the band, and fell by 0.4 to 1.5 eV (30% of r²SCAN's gap or more), so the small cell can hold forms that a film wouldn't. They were all three neutral ones whose filled level lay within 0.3 eV of the conduction edge, three of 13 from there to 0.7, and seven of nine at +1 within 0.6, but none of 13 deeper forms. With electrons kept at the defect, 39 levels moved by 0.05 eV (root mean square; 4% of that gap), and 81 formation energies by 0.06, but 20 others, in which more than five atoms move over 0.5 Å, by 0.18 (15%). At the same structures, 16 r²SCAN levels differed in VASP by 0.04 eV, and 40 formation energies by 0.07 (root mean squares; 3 and 5% of the gap). From each method's conduction edge, 29 levels lay on average 0.57 eV higher in r²SCAN than in the RPA with G₀W₀'s edge, and 0.40 higher in HSE06 (19 and 14% of G₀W₀'s gap). DD-PBE0's and HISS's differed from the RPA's by 2 and 5% of it (root mean squares), though their gaps are 17% wider. Those tests were made before the hydroxyl was searched at −1. With about twice the starts its energy stayed within 0.05 eV at 17 of 24 sites, fell at six, by up to 0.3 eV (about 25% of r²SCAN's gap), and rose at one, by 0.4. A site then also starts from the whole cell's other minima, which lowered about one in eight, by a median of 0.3 eV and up to 1.2. Others may be missed by as much. In cells eight times as large, 20 forms with two electrons trapped beside one H were relaxed again too. Five of the nine whose filled level lay over r²SCAN's conduction edge or within 0.3 eV of it gave them to the band, but none of 11 deeper ones. With their electrons kept, their levels moved by 0.05 eV (root mean square; 3% of r²SCAN's gap). With the hydroxyl, 13 r²SCAN levels differed in VASP by 0.02 eV (2% of the gap), and 11 lay on average 0.57 eV over the RPA's, HSE06's 0.36 over, DD-PBE0's 0.04 under and HISS's 0.06 over (19, 12, 1 and 2% of G₀W₀'s gap). The correction for images puts its whole charge at the H, which by a model of two point charges lowers its level by about 0.02 eV.", "lab_check": "We found no measured thermodynamic level or formation energy of this defect in an amorphous film, so those and their trends with composition are unchecked. r²SCAN and HSE06 make H a shallow donor in crystalline ZnO, In₂O₃ and β-Ga₂O₃, as H or muonium is observed to be, while DD-PBE0 and HISS put its (+1/−1) level 0.3 eV under β-Ga₂O₃'s conduction edge. In dense amorphous InGaZnO₄ each method makes the lowest H⁺ stabler than the lowest H⁻ up to the conduction edge, in all eight cells, and in HSE06 no neutral atom was stable at any of 58 sites, as measured carriers and muons imply. A hydroxyl beside two trapped electrons, which was searched after that check, is stabler than the cell's lowest H⁺ at the edge in one of them in DD-PBE0 and HISS, and in none in r²SCAN or HSE06. With no bar set, H⁻'s filled level there (at the 50 or so sites where it stood out from the valence band) was on average 27% shallower in HSE06 than a measured state that grows with H but may be OH's, and 3 to 6% deeper in HISS and DD-PBE0. Five of hydrogen's harmonic wavenumbers in crystalline ZnO and In₂O₃ were 5.3% from measured ones in r²SCAN (root mean square, with the stretches' anharmonicity taken out), which just misses our bar of 5%. HSE06's gap of amorphous InGaZnO₄ is 21% under measured ones, and DD-PBE0's and HISS's are 8 to 9% over.", "cell": {"atoms": "In24 Ga12 Zn36 O90", "side_Å": 12.69, "film's_density_g/cm³": 6.06}, "site": "cell 3, site 135, an O that was chosen at random, apart from its cell's others", "cell's_gap_eV": {"r²SCAN": 1.1, "HSE06": 2.27, "DD-PBE0": 3.06, "HISS": 3.16, "HSE06, relaxed": 2.33}, "calculated_static_permittivity_in_the_correction": 14.4, "charges": [{"charge": "+1", "starting_structures": "56, of which 14 went to another place or bonding", "hydrogen_is": "a hydroxyl", "hydrogen": [{"nearest_O_Å": 0.983, "next_O_Å": 1.84, "between_those_O_Å": 2.76, "nearest_O's_metals": "Zn at 2.15 Å (5 O), In at 2.21 Å (5 O), In at 2.25 Å (6 O)", "Bader_charge_e": 0.58}], "from_the_chosen_site_Å": 2.96, "film's_change": {"furthest_move": "O by 1.38 Å", "move_over_0.5_Å": "6 O, 2 Zn and 1 In", "bonds_broken": "3 In–O, 1 Ga–O and 4 Zn–O", "bonds_made": "2 In–O and 5 Zn–O"}, "atoms_within_3.5_Å_xyz": "H 0.00 0.00 0.00; O -0.64 -0.26 0.70; O 1.46 0.89 -0.67; Zn 1.00 -0.33 -2.08; In 0.85 0.57 2.11; O 0.69 -2.10 -1.01; Zn -1.02 -2.24 -0.07; In -2.47 0.63 -0.24; O -1.08 1.89 -1.44; O 2.43 -0.63 1.36; In 0.67 2.85 -0.51; O 0.29 2.55 1.71; O -2.53 -1.38 -1.09; Zn 2.21 -2.28 0.19; Ga 3.18 0.43 -0.14; O -0.55 -0.42 -3.34", "H's_wavenumbers_cm⁻¹": [3388, 1100, 826], "of_which_the_images'_correction_in_r²SCAN_eV": 0.08}, {"charge": "0", "searched_without": "any start from the hydroxyl beside trapped electrons, which with one electron may be a form too, and the lowest", "starting_structures": "2, of which 1 gave electrons to the conduction band", "hydrogen_is": "H on metal", "hydrogen": [{"nearest_O_Å": 2.284, "its_metals": "Zn at 1.70 Å (4 O), In at 2.02 Å (5 O)", "Bader_charge_e": -0.22}], "from_the_chosen_site_Å": 3.03, "film's_change": {"furthest_move": "O by 1.16 Å", "move_over_0.5_Å": "2 O and 1 Zn", "bonds_broken": "1 In–O and 2 Zn–O", "bonds_made": "3 Zn–O"}}, {"charge": "−1", "searched_as": "H⁻ on metal", "starting_structures": "45, of which 8 went to another place or bonding and 17 gave electrons to the conduction band", "hydrogen_is": "H on metal", "hydrogen": [{"nearest_O_Å": 2.487, "its_metals": "Zn at 1.74 Å (4 O), In at 1.82 Å (5 O)", "Bader_charge_e": -0.44}], "from_the_chosen_site_Å": 3.03, "film's_change": {"furthest_move": "O by 1.26 Å", "move_over_0.5_Å": "2 O and 1 Zn", "bonds_broken": "1 In–O and 2 Zn–O", "bonds_made": "3 Zn–O"}, "atoms_within_3.5_Å_xyz": "H 0.00 0.00 0.00; Zn 0.38 -1.30 -1.09; In 0.14 1.16 1.40; O 1.88 -0.04 -1.62; O -0.06 -2.44 0.60; O -1.68 1.94 0.36; Zn -1.77 -1.75 1.10; O -1.42 -0.34 2.41; Zn 1.40 -1.76 1.74; O -1.24 -1.43 -2.14; O 1.32 2.57 0.21; O 1.54 0.01 2.52; Zn -1.71 1.94 -1.58; In 1.47 2.09 -1.93; O -0.33 1.47 -2.87; Zn 3.26 -0.01 -0.23; Zn -2.80 0.79 1.63; Zn -2.89 -0.85 -1.51", "H's_wavenumbers_cm⁻¹": [1707, 705, 604], "highest_filled_Kohn–Sham_level_with_over_8%_on_H,_where_near_or_over_the_valence_edge_eV": {"r²SCAN": -0.6, "HSE06": -1.49, "DD-PBE0": -2.26, "HISS": -2.25, "HSE06, relaxed": -1.54}, "of_which_the_images'_correction_in_r²SCAN_eV": 0.11, "to_add_for_a_free_energy_eV": {"for its H, against 0.05 bar of H₂": {"100 °C": 0.3}}}, {"charge": "−1", "searched_as": "a hydroxyl beside two trapped electrons", "starting_structures": "90, of which 71 gave electrons to the conduction band, 8 went to another place or bonding and 2 trapped their charge elsewhere in the film", "hydrogen_is": "a hydroxyl", "hydrogen": [{"nearest_O_Å": 1.014, "next_O_Å": 1.61, "between_those_O_Å": 2.63, "nearest_O's_metals": "Zn at 2.05 Å (5 O), Zn at 2.09 Å (5 O), In at 2.27 Å (6 O)", "Bader_charge_e": 0.6}], "trapped_electrons": {"of_the_highest_filled_level": "Zn with 3 O has 18% (and gains 0.42 e), In with 5 O has 17% (and gains 0.51 e)", "closest_of_those_metals": "Zn–In at 2.77 Å, against 3.29 in the perfect film"}, "from_the_chosen_site_Å": 2.77, "film's_change": {"furthest_move": "O by 1.22 Å", "move_over_0.5_Å": "2 O, 1 Zn and 1 In", "bonds_broken": "1 In–O and 2 Zn–O", "bonds_made": "3 Zn–O"}, "atoms_within_3.5_Å_xyz": "H 0.00 0.00 0.00; O 0.45 -0.53 0.74; O -0.67 0.88 -1.18; Zn -0.34 -2.18 -0.17; In 1.01 2.03 -0.67; In -0.43 0.56 2.53; O 0.58 2.20 1.49; Zn 2.53 -0.47 0.94; O 0.88 -1.70 -2.01; Zn -2.35 1.46 -0.34; O -1.94 -1.72 -1.10; O -2.23 1.26 1.59; In -1.06 -0.67 -2.77; O 2.83 0.96 -0.65; Zn 2.55 -0.65 -1.94", "H's_wavenumbers_cm⁻¹": [2729, 1266, 1094], "trapped_electrons'_Kohn–Sham_level_eV": {"r²SCAN": 0.21, "HSE06": -0.21, "HISS": -0.53, "HSE06, relaxed": -0.52}, "of_which_the_images'_correction_in_r²SCAN_eV": 0.08, "to_add_for_a_free_energy_eV": {"for its H, against 0.05 bar of H₂": {"100 °C": 0.43}}, "relaxed_at_+1,_in_r²SCAN_at_the_lower_cutoff": {"over_the_form_given_at_+1_eV": 0.3, "film's_furthest_atom_from_its_first_place_Å": 0.45}}], "notes": ["At charge 0, in relaxed HSE06, the electrons lie in the conduction band, so there is no value.", "At charge 0, the program warns of gap_may_close in relaxed HSE06.", "At charge 0, relaxing in HSE06 led to another structure, with a move of 1.4 Å, so that has no value.", "In the first form at −1, the film doesn't go back once the defect is undone, but in r²SCAN stays 0.25 eV over where it began.", "In the second form at −1, in r²SCAN and HSE06, the highest filled level lies over the conduction edge or within 0.3 eV of it, so in a larger cell the band may take its electrons."], "note_on_the_runs": "A run of rough relaxations has up to four, with the time of all and the steps of the longest.", "run_times": ["rough r²SCAN relaxations of a search, in our DFT code, 59 runs (162 to 163 atoms): 66 to 2,155 s each on 4 vCPUs (AMD EPYC, Intel Xeon).", "relaxations with a learned potential, and not DFT, 2 runs (163 atoms): 5 to 8 s each on one shared H100.", "r²SCAN relaxation and single point, in our DFT code, 7 runs (162 to 163 atoms): 142 to 432 s each on 8 vCPUs (AMD EPYC, Intel Xeon).", "single points in HSE06, DD-PBE0, HISS, with the search for lower states, in our DFT code, 5 runs (162 to 163 atoms): 39 to 115 s each on one H100.", "HSE06 relaxation and single point, in our DFT code, 5 runs (162 to 163 atoms): 23 to 60 s each on one H100.", "r²SCAN force constants by finite differences, in our DFT code, 3 runs (163 atoms): 282 to 599 s each on 8 vCPUs (AMD EPYC, Intel Xeon).", "the molecule H₂ in each method, in our DFT code (2 atoms): 46 s on one H200.", "single points in r²SCAN, HSE06, DD-PBE0, HISS, with the search for lower states, in our DFT code (162 atoms): 111 s on one H100.", "single points in HSE06, with the search for lower states, in our DFT code (162 atoms): 37 s on one H100."]}